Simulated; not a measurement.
{"material": "amorphous SiO₂/largely crystalline HfO₂ with an oxide layer of 75% Ba and 25% Pb", "family": "dipole layers between amorphous silica and largely crystalline hafnia", "design": {"dopant": "Pb", "codopant": "Ba", "share": 75}, "added_cations_1e14_per_cm2": {"Ba": 5.44, "Pb": 1.81}, "method": "Learned potentials made this structure. NEP89 quenched the two films, and PET-MAD relaxed them, and then, with every mass set to 25 u, melted the middle of the stack at 5000 K, held it at 3200 K for 4.5 ps, cooled it to 1400 K in 9 ps and then to 100 K, and relaxed it. r²SCAN at 500 eV (PAW, Γ point, dipole correction) then relaxed it for up to 12 steps, towards 0.12 eV/Å. Atoms tagged 0 stayed where the potentials put them, and those tagged 2 moved as one body. The undoped stacks' and crystalline oxides' values were calculated beforehand in the DFT code, with the same PAW files. A threshold shift is the vacuum step of a blank, which is the same stack with a layer of HfO₂, less this stack's.", "check_against_measurements": "This method missed its check: for six elements, differences between mean shifts were 0.32 V off, where 0.25 was allowed and predicting no change gives 0.44. That supports a large change's direction, and not its size. The other quantities are unchecked. No measured shift was compared for Ba. No measured shift was compared for Pb.", "limits": "There is no silicon channel, gate metal or fixed charge, and the layer was put at the interface by hand. The potentials have no explicit long-range electrostatics. PET-MAD's energies favour large dipoles more than r²SCAN's do, so it probably exaggerates differences between layers. The slab's free faces can set its gap. The melt's height is fixed by an assumed volume for each oxide, which the added thickness mostly repeats.", "note": "This is one small glass. Its step scatters from glass to glass by 0.6 to 1.2 V, depending on the layer, so only the mean of many is a prediction. A state's shares are as the DFT code divides it among the atoms, and another division would give other shares.", "zero_of_the_shifts": "The blank only adds HfO₂ to HfO₂, which should shift nothing, yet its vacuum step lies 0.26 ± 0.05 V from that of the stack with no layer, for an unknown cause. So the zero of these shifts is unsure by about that much, and those from the blank were mostly more negative than the measured ones.", "threshold_shift_of_all_cells_V": {"mean": -1.368, "standard_error": 0.085, "cells": 128, "mean_from_the_stack_with_no_layer": -1.103}, "r2SCAN": {"vacuum_step_hafnia_less_silica_eV": -0.933, "slab_gap_eV": 4.005, "highest_filled_state_shares": {"O": 0.93, "Si": 0.05, "Hf": 0.0, "Ba": 0.02, "Pb": 0.0}, "lowest_empty_state_shares": {"O": 0.44, "Si": 0.01, "Hf": 0.15, "Ba": 0.1, "Pb": 0.3}, "threshold_shift_V": -0.844, "largest_force_left_eV_per_angstrom": 0.072, "dopants": {"Ba": {"effective_coordination_number": 5.84, "oxygen_bond_angstrom": 2.722, "share_of_its_oxygens_on_Si": 0.36, "share_of_its_oxygens_on_Hf": 0.79}, "Pb": {"effective_coordination_number": 3.7, "oxygen_bond_angstrom": 2.371, "share_of_its_oxygens_on_Si": 0.5, "share_of_its_oxygens_on_Hf": 0.88}}, "Si_O_Si_bridges": 39, "oxygens_on_one_Si": 18, "O_O_bonds": 0}, "structure_from_the_learned_potentials": {"cell_angstrom": [10.5, 10.5, 30.0], "elements": "O O Si O Si Si Si O O O O Si O O O O O O O Si O Si O Si O Si Si O O Si O Si O O O O O Si O O Si O Si Si O O Si O O O O Si Si O O O Si O Si O O O O O O O O Si O Si Si O O O O O Hf O O Hf Hf Hf O O Hf O O O O O Hf O O Hf Hf Hf Hf O O O O O Hf O Hf O O O Hf O O O O O O O Hf Hf Hf Hf Hf O Hf Hf O O O O O O Hf O O Hf O O O Hf O O Hf O O O Ba O O O O O Ba O Ba Ba O Pb Pb Ba O Ba", "tags": "1010111001001001011010101001001001000011101110100000010011100111011000101121211111112112222112121211112112212112222211111121211111112111122111111111111111111111", "positions_angstrom": [[3.778, 1.461, 10.064], [4.858, 1.587, 7.641], [4.967, 6.846, 9.533], [4.294, 5.002, 6.719], [3.206, 3.731, 13.829], [3.108, 1.265, 11.623], [5.626, 5.122, 15.16], [9.667, 4.363, 6.123], [8.791, 8.791, 8.267], [1.874, 3.741, 14.715], [9.619, 6.216, 7.787], [8.195, 3.984, 6.744], [4.001, 5.862, 10.431], [8.882, 0.385, 5.172], [7.023, 5.058, 6.388], [8.004, 3.048, 10.822], [2.601, 3.229, 5.907], [6.905, 1.392, 12.988], [5.813, 7.999, 13.553], [2.325, 1.642, 6.008], [6.217, 5.377, 13.575], [7.65, 1.052, 6.018], [3.706, 10.39, 12.081], [9.894, 7.629, 8.523], [8.359, 3.864, 13.752], [5.708, 5.776, 6.976], [1.197, 8.036, 6.247], [10.332, 8.346, 12.618], [0.794, 8.129, 7.845], [0.125, 5.529, 6.693], [5.533, 7.944, 10.498], [8.999, 10.402, 8.272], [2.305, 1.253, 7.611], [3.362, 5.015, 12.824], [0.942, 1.291, 5.266], [7.701, 0.554, 7.57], [5.988, 5.991, 8.563], [3.509, 1.893, 8.518], [8.811, 3.384, 18.196], [8.102, 6.918, 12.274], [3.804, 4.524, 11.297], [0.524, 9.231, 5.395], [6.976, 6.889, 13.436], [7.134, 0.77, 14.501], [0.342, 6.121, 13.809], [8.339, 3.732, 8.341], [0.385, 7.716, 14.03], [3.242, 3.494, 8.528], [4.696, 9.592, 7.084], [5.389, 7.23, 6.314], [7.774, 2.646, 5.965], [4.857, 0.524, 6.383], [4.173, 8.086, 6.992], [0.008, 3.173, 9.782], [3.883, 7.493, 8.485], [3.593, 0.827, 5.399], [8.95, 2.738, 9.544], [8.583, 0.103, 14.848], [9.13, 8.052, 11.52], [1.544, 5.079, 7.353], [6.196, 0.616, 5.484], [1.52, 1.459, 11.268], [5.198, 3.717, 11.458], [9.881, 7.418, 10.154], [0.556, 6.672, 5.626], [9.021, 1.064, 9.467], [2.399, 3.845, 10.816], [10.387, 0.167, 5.752], [2.803, 8.039, 6.131], [2.924, 4.26, 7.122], [1.021, 3.013, 11.042], [10.269, 0.291, 7.362], [6.186, 4.187, 19.317], [8.501, 0.814, 22.006], [6.046, 4.489, 23.004], [6.762, 2.086, 15.428], [1.771, 6.236, 23.981], [4.967, 6.243, 21.568], [3.762, 3.146, 17.67], [8.962, 7.889, 19.739], [8.29, 3.192, 16.313], [4.845, 9.855, 19.379], [4.78, 9.033, 17.421], [8.484, 8.229, 21.932], [9.456, 0.987, 23.759], [8.265, 1.097, 17.317], [5.98, 10.219, 14.953], [6.045, 0.989, 23.011], [8.242, 2.737, 24.106], [3.101, 7.987, 23.942], [6.934, 6.241, 22.386], [0.275, 3.442, 12.376], [8.586, 6.148, 18.446], [1.772, 9.733, 23.985], [4.0, 8.021, 22.073], [6.935, 2.738, 22.386], [4.667, 2.868, 19.371], [8.24, 6.231, 24.101], [6.818, 9.753, 20.028], [3.332, 4.355, 20.192], [9.946, 8.104, 17.815], [7.49, 6.437, 20.479], [9.458, 4.487, 23.746], [7.703, 2.535, 20.462], [5.964, 8.391, 15.75], [3.097, 0.985, 23.932], [0.02, 2.729, 23.043], [5.77, 1.223, 18.536], [6.935, 9.739, 22.389], [8.4, 4.484, 21.963], [0.152, 7.275, 20.354], [8.24, 9.733, 24.112], [0.019, 6.234, 23.045], [0.019, 9.733, 23.054], [6.044, 7.989, 23.013], [0.732, 4.482, 24.819], [4.035, 4.514, 22.126], [3.969, 0.97, 22.164], [10.315, 4.254, 14.106], [8.23, 4.533, 19.757], [1.415, 5.757, 20.199], [2.026, 6.052, 18.381], [9.457, 7.987, 23.755], [8.866, 6.808, 16.563], [3.099, 4.489, 23.931], [3.806, 8.238, 19.976], [3.651, 0.944, 20.0], [2.584, 9.786, 22.154], [0.581, 0.056, 16.507], [7.535, 8.528, 16.965], [6.983, 3.337, 12.443], [4.992, 9.771, 21.595], [0.731, 0.987, 24.828], [7.724, 0.944, 19.227], [10.025, 2.595, 15.422], [4.953, 6.483, 15.786], [2.491, 6.215, 22.032], [1.77, 2.734, 23.979], [0.73, 7.981, 24.826], [9.259, 10.076, 19.159], [9.283, 9.888, 16.919], [5.013, 2.73, 21.505], [0.117, 4.292, 20.025], [2.512, 2.633, 22.132], [1.99, 8.335, 16.997], [8.347, 9.359, 11.18], [9.585, 5.014, 16.02], [3.355, 2.349, 12.921], [7.546, 7.036, 14.969], [6.742, 4.615, 16.204], [1.222, 3.78, 17.329], [1.852, 8.279, 14.371], [3.432, 7.922, 12.376], [4.84, 6.221, 18.633], [4.533, 3.882, 14.834], [4.613, 1.61, 16.214], [0.281, 0.721, 14.349], [0.522, 1.71, 20.638], [9.981, 8.11, 15.352], [6.217, 10.347, 10.688]]}, "structure_after_r2SCAN": {"cell_angstrom": [10.5, 10.5, 30.0], "elements": "O O Si O Si Si Si O O O O Si O O O O O O O Si O Si O Si O Si Si O O Si O Si O O O O O Si O O Si O Si Si O O Si O O O O Si Si O O O Si O Si O O O O O O O O Si O Si Si O O O O O Hf O O Hf Hf Hf O O Hf O O O O O Hf O O Hf Hf Hf Hf O O O O O Hf O Hf O O O Hf O O O O O O O Hf Hf Hf Hf Hf O Hf Hf O O O O O O Hf O O Hf O O O Hf O O Hf O O O Ba O O O O O Ba O Ba Ba O Pb Pb Ba O Ba", "tags": "1010111001001001011010101001001001000011101110100000010011100111011000101121211111112112222112121211112112212112222211111121211111112111122111111111111111111111", "positions_angstrom": [[3.772, 1.425, 10.04], [4.858, 1.587, 7.641], [4.94, 6.791, 9.528], [4.294, 5.002, 6.719], [3.154, 3.649, 13.742], [3.062, 1.175, 11.567], [5.578, 5.005, 14.999], [9.667, 4.363, 6.123], [8.791, 8.791, 8.267], [1.819, 3.702, 14.614], [9.619, 6.216, 7.787], [8.195, 3.984, 6.744], [3.957, 5.767, 10.346], [8.882, 0.385, 5.172], [7.023, 5.058, 6.388], [8.003, 3.06, 10.794], [2.601, 3.229, 5.907], [6.855, 1.256, 12.777], [5.689, 7.857, 13.402], [2.325, 1.642, 6.008], [6.179, 5.257, 13.411], [7.65, 1.052, 6.018], [3.656, 10.289, 11.989], [9.894, 7.629, 8.523], [8.31, 3.719, 13.698], [5.708, 5.776, 6.976], [1.197, 8.036, 6.247], [10.252, 8.332, 12.552], [0.794, 8.129, 7.845], [0.125, 5.529, 6.693], [5.503, 7.844, 10.536], [8.999, 10.402, 8.272], [2.305, 1.253, 7.611], [3.335, 4.931, 12.741], [0.942, 1.291, 5.266], [7.701, 0.554, 7.57], [5.988, 5.991, 8.563], [3.509, 1.893, 8.518], [8.637, 3.228, 17.974], [8.039, 6.868, 12.134], [3.766, 4.432, 11.218], [0.524, 9.231, 5.395], [6.89, 6.796, 13.267], [7.053, 0.632, 14.288], [0.274, 6.035, 13.607], [8.339, 3.732, 8.341], [0.318, 7.619, 13.91], [3.242, 3.494, 8.528], [4.696, 9.592, 7.084], [5.389, 7.23, 6.314], [7.774, 2.646, 5.965], [4.857, 0.524, 6.383], [4.173, 8.086, 6.992], [0.008, 3.14, 9.693], [3.883, 7.493, 8.485], [3.593, 0.827, 5.399], [8.942, 2.725, 9.523], [8.503, -0.021, 14.639], [9.068, 8.025, 11.447], [1.544, 5.079, 7.353], [6.196, 0.616, 5.484], [1.489, 1.352, 11.149], [5.144, 3.601, 11.36], [9.882, 7.387, 10.131], [0.556, 6.672, 5.626], [9.014, 1.055, 9.468], [2.346, 3.766, 10.779], [10.387, 0.167, 5.752], [2.803, 8.039, 6.131], [2.924, 4.26, 7.122], [0.986, 2.907, 10.964], [10.269, 0.291, 7.362], [5.971, 4.034, 19.049], [8.25, 0.655, 21.734], [5.792, 4.339, 22.73], [6.65, 1.969, 15.176], [1.517, 6.085, 23.707], [4.713, 6.094, 21.294], [3.604, 2.989, 17.396], [8.72, 7.751, 19.507], [8.201, 3.036, 16.068], [4.635, 9.714, 19.129], [4.622, 8.901, 17.182], [8.227, 8.073, 21.668], [9.202, 0.837, 23.485], [8.104, 0.959, 17.068], [5.904, 10.086, 14.75], [5.79, 0.838, 22.737], [7.988, 2.586, 23.831], [2.847, 7.837, 23.668], [6.68, 6.091, 22.112], [0.199, 3.274, 12.29], [8.419, 6.001, 18.238], [1.517, 9.582, 23.71], [3.75, 7.87, 21.802], [6.681, 2.588, 22.112], [4.459, 2.72, 19.114], [7.986, 6.081, 23.827], [6.61, 9.606, 19.778], [3.111, 4.187, 19.915], [9.791, 7.969, 17.65], [7.213, 6.301, 20.202], [9.204, 4.337, 23.472], [7.461, 2.381, 20.206], [5.845, 8.267, 15.577], [2.843, 0.835, 23.658], [-0.234, 2.579, 22.768], [5.57, 1.064, 18.276], [6.68, 9.589, 22.115], [8.138, 4.347, 21.694], [-0.108, 7.123, 20.162], [7.986, 9.583, 23.838], [-0.235, 6.084, 22.771], [-0.236, 9.583, 22.78], [5.79, 7.839, 22.739], [0.477, 4.332, 24.545], [3.788, 4.362, 21.859], [3.72, 0.824, 21.899], [10.287, 4.165, 13.99], [8.013, 4.388, 19.504], [1.143, 5.608, 19.985], [1.762, 5.9, 18.176], [9.202, 7.837, 23.48], [8.76, 6.656, 16.383], [2.845, 4.339, 23.657], [3.561, 8.105, 19.695], [3.425, 0.802, 19.718], [2.323, 9.646, 21.875], [0.458, -0.065, 16.371], [7.406, 8.396, 16.795], [6.924, 3.243, 12.377], [4.742, 9.623, 21.32], [0.477, 0.837, 24.554], [7.521, 0.806, 18.961], [9.99, 2.463, 15.268], [4.877, 6.342, 15.618], [2.246, 6.066, 21.769], [1.516, 2.584, 23.705], [0.476, 7.831, 24.552], [9.073, 9.962, 18.95], [9.159, 9.749, 16.723], [4.769, 2.576, 21.245], [-0.121, 4.125, 19.825], [2.267, 2.477, 21.864], [1.841, 8.19, 16.899], [8.3, 9.328, 11.066], [9.559, 4.895, 15.866], [3.275, 2.247, 12.866], [7.466, 6.943, 14.786], [6.718, 4.519, 16.018], [1.068, 3.566, 17.222], [1.786, 8.158, 14.274], [3.32, 7.819, 12.268], [4.601, 6.059, 18.402], [4.502, 3.762, 14.704], [4.508, 1.419, 16.004], [0.216, 0.601, 14.185], [0.291, 1.442, 20.376], [9.897, 7.981, 15.217], [6.133, 10.264, 10.579]]}, "run_times": ["melt and quench of 2 cells with the learned potential PET-MAD, 64 runs (160 atoms): 2,989 to 5,808 s each on 4 vCPUs (AMD EPYC, Intel Xeon).", "r²SCAN relaxation, 128 runs (160 atoms): 133 to 1,210 s each on 16 vCPUs (AMD EPYC, Intel Xeon).", "HSE06 single point, 4 runs (160 atoms): 426 to 1,100 s each on 16 vCPUs (AMD EPYC, Intel Xeon)."]}